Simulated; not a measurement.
{"film": "organosilicate glass (SiCOH) with two methyl groups to three Si", "gas": "H₂", "method": "Plane-wave PAW DFT in VASP 6.6.1, at Γ, in fixed periodic cells with one neutral molecule or atom of the gas. The learned potential PET-MAD-S 1.6, with D3, proposed the sites and paths, and chose the optimiser's steps. Any structure here was then relaxed on r²SCAN+rVV10's own forces, with a cutoff of 400 eV and VASP's standard PAW datasets for most non-metals. Those settings also gave the vibrations, and leave multiple bonds such as N₂'s about 1% too long. Energies are single points at those structures, with more accurate datasets and a cutoff of 600 eV, in r²SCAN+rVV10, rev-vdW-DF2, PBE0-D3(BJ) and r²SCAN. The last lacks long-range dispersion, and any of them may prefer another site or path than the first's. Spin is assumed to be absent. Energies have no zero-point or thermal term, unless they say so.", "cells": "The film is modelled by 5 periodic cells, with no surface, which were chosen from 12 for a low energy and a wide gap. Each was built from chosen groups, with no dangling bond, by Wooten, Winer and Weaire's bond switching on our own rough springs, at a chosen 1.45 g/cm³, so its chemistry is assumed, and a deposited film has more defects. The learned potential PET-MAD-S 1.6 then relaxed each, with or without a brief anneal, and kept whichever of 50 or more local disturbances lowered it, and r²SCAN+rVV10 relaxed it to zero stress. This case tried 5 of them, with their atoms relaxed again in VASP.", "check_against_measurements": "This case has no verdict of its own. r²SCAN+rVV10's medians, with zero-point energy, were compared with measurements by marks that were set beforehand. For He, Ne, H₂, O₂, Ar and N₂ in plain, melt-quenched amorphous SiO₂ they're 0.07 eV from silica glass's heats of solution on average, and five bind too strongly. That passes the mark of 0.1 eV, but is 64% of their mean size, so it shows little more than that they're small. SiO₂ of ordinary density that was built by bond switching does the same.", "known_errors": "These are in r²SCAN+rVV10, with percentages of the values' mean size. A case's cells scatter by 0.12 eV (33%) on average, as a standard deviation, so a median of five is itself rough. In cells of 22 films, nearly all of light elements, eight k-points, relaxing at the final settings, or single points in a second code (our DFT code) each moved the value by at most 0.006 eV (under 2%) on average, as did eight copies of the cell with one molecule, in the learned potential. A harder search from another seed found a site more than 0.05 eV lower in 1 of 30 cells, by 0.38 eV (57% of that one).", "film_alone": {"atoms_in_a_cell": {"Si": 27, "C": 18, "O": 45, "H": 54}, "density_g_per_cm3": 1.61, "median_gap_at_Γ_eV": {"r²SCAN+rVV10": 6.12, "rev-vdW-DF2": 5.34, "PBE0-D3(BJ)": 7.88, "r²SCAN": 6.26}}, "definitions": "A cell's energy of solution is that of moving one molecule or atom from the vacuum to the lowest site found in that cell, and is negative where it binds. The gas has to stay whole, with no new covalent bond, though it may bind to a metal's ion, and H₂O, NH₃, HF and H₂ to any cation. The potential relaxed it from dozens of starts in each cell, and r²SCAN+rVV10 from the lowest few of those. A real film also has rare sites that cells so small lack, which could hold the first of a gas more tightly. The gas's vibrations are harmonic, with the film held. One whose force constant is negative or under 0.05 eV/Å² is listed as soft, and is raised to that wherever it's used. The film's strain energy is that of its atoms as they stand, with the gas taken away, minus the relaxed film's. Two of the film's atoms count as bonded up to 0.33 Å beyond their covalent radii's sum, but not a metal to a metal, Si or Ge, nor two cations that only share an edge. A bond is listed as broken or made only if their distance also changes by more than 0.5 Å.", "cells_with_a_value": 5, "free_gas_in_r²SCAN+rVV10": {"bonds_Å": [0.742], "wavenumbers_per_cm": [4400]}, "median_energy_of_solution_eV": {"r²SCAN+rVV10": -0.11, "rev-vdW-DF2": -0.12, "PBE0-D3(BJ)": -0.13, "r²SCAN": -0.03}, "methods_with_dispersion_agree": {"on_the_sign": true, "spread_eV": 0.02, "as_a_percent_of_r²SCAN+rVV10's": 18}, "r²SCAN+rVV10's_median_with_the_gas's_zero-point_energy_eV": -0.06, "by_cell": {"cell 1": {"energy_above_the_free_gas_eV": {"r²SCAN+rVV10": -0.1, "rev-vdW-DF2": -0.12, "PBE0-D3(BJ)": -0.13, "r²SCAN": -0.03}, "r²SCAN+rVV10": {"zero-point_energy_above_the_free_gas's_eV": 0.06, "gas's_wavenumbers_per_cm": [120, 170, 180, 210, 250, 4360], "gas's_bonds_Å": [0.746], "nearest_contacts_Å": "H···H 2.53, H···H 2.71, H···O 2.74, H···H 2.75, H···H 2.75, H···H 2.84", "gas's_Bader_charge": 0.0, "from_its_centre_to_the_untouched_film's_nearest_atom_Å": 2.69, "film's_largest_move_Å": "H 0.07", "film's_strain_energy_eV": 0.0, "film's_bonds_changed": "none", "gas's_atoms_from_its_centre_Å": "H 0.21 0.30 -0.04; H -0.21 -0.30 0.04", "film's_atoms_within_4_Å_of_that_centre": "H 1.33 -1.77 -1.63; H -2.40 -0.88 -1.10; H 0.96 0.69 2.57; H 1.74 -2.10 1.06; H -0.64 2.14 -1.90; H -2.30 0.03 1.98; O 0.57 2.99 0.40; O 3.30 0.25 -0.20; H -3.16 -1.22 0.45; C -2.95 -1.64 -0.54; H -2.31 -2.52 -0.43; C 2.38 -1.79 -1.93; C 1.00 1.72 2.96; C -1.38 2.90 -1.61; O 2.35 1.01 -2.56; Si -0.93 3.52 0.08; Si 3.19 -0.15 -1.77; O -1.90 2.91 1.23; Si 1.58 2.90 1.66; H -2.37 2.43 -1.62; H 0.33 -0.94 -3.71; H 0.01 2.00 3.31; C 2.03 -2.76 1.89; C -2.99 0.65 2.56"}}, "cell 2": {"energy_above_the_free_gas_eV": {"r²SCAN+rVV10": -0.11, "rev-vdW-DF2": -0.14, "PBE0-D3(BJ)": -0.13, "r²SCAN": -0.03}, "r²SCAN+rVV10": {"zero-point_energy_above_the_free_gas's_eV": 0.04, "gas's_wavenumbers_per_cm": ["soft", "soft", 140, 150, 210, 4360], "gas's_bonds_Å": [0.746], "nearest_contacts_Å": "H···O 2.88, H···O 2.90, H···H 3.06, H···H 3.08, H···H 3.09, H···O 3.20", "gas's_Bader_charge": 0.0, "from_its_centre_to_the_untouched_film's_nearest_atom_Å": 3.07, "film's_largest_move_Å": "H 0.25", "film's_strain_energy_eV": 0.01, "film's_bonds_changed": "none", "gas's_atoms_from_its_centre_Å": "H -0.13 -0.08 0.34; H 0.13 0.08 -0.34", "film's_atoms_within_4_Å_of_that_centre": "H 0.74 2.75 1.11; H -1.97 -1.95 -1.35; H -0.41 -2.45 -2.00; O 2.74 -1.41 0.87; O -0.24 -0.19 3.21; O 1.38 1.08 -2.76; O -2.91 1.60 0.41; O -1.05 0.23 -3.34; C -1.47 -2.34 -2.24; O 3.28 -0.14 -1.40; O -1.47 2.00 2.61; O 0.98 -2.39 2.61; Si 2.07 -2.75 1.48; Si 0.02 1.41 -3.56; O 1.36 -3.59 0.29; H 3.05 0.68 2.38; Si 2.69 0.11 -2.89; C 1.38 3.28 1.82"}}, "cell 3": {"energy_above_the_free_gas_eV": {"r²SCAN+rVV10": -0.11, "rev-vdW-DF2": -0.12, "PBE0-D3(BJ)": -0.13, "r²SCAN": -0.03}, "r²SCAN+rVV10": {"zero-point_energy_above_the_free_gas's_eV": 0.05, "gas's_wavenumbers_per_cm": ["soft", "soft", 150, 190, 220, 4360], "gas's_bonds_Å": [0.746], "nearest_contacts_Å": "H···H 2.73, H···O 2.76, H···O 2.85, H···O 3.02, H···H 3.02, H···H 3.04", "gas's_Bader_charge": 0.0, "from_its_centre_to_the_untouched_film's_nearest_atom_Å": 2.87, "film's_largest_move_Å": "H 0.20", "film's_strain_energy_eV": 0.0, "film's_bonds_changed": "none", "gas's_atoms_from_its_centre_Å": "H 0.18 -0.30 -0.13; H -0.18 0.30 0.13", "film's_atoms_within_4_Å_of_that_centre": "H -2.79 0.30 -0.65; H -0.35 -2.10 2.24; O 2.82 -1.21 0.45; H -1.79 -1.08 2.32; O -1.58 2.57 0.83; O -1.06 0.81 -2.90; O 0.92 2.64 1.69; H -0.09 -2.14 -2.58; O 2.01 2.63 -0.71; C -1.39 -2.07 2.57; Si 2.31 2.61 0.87; O 1.50 -3.15 -0.89; O 3.13 1.28 1.28; O 2.54 0.78 -2.57; C -3.45 1.17 -0.70; Si -2.50 2.73 -0.50; Si -0.54 3.31 1.81; Si 2.91 -2.40 -0.66; O -1.53 3.10 -1.75; Si -0.81 2.40 -3.01; H -1.94 -2.81 1.99; Si 2.19 2.36 -2.30; Si 3.91 0.00 0.67"}}, "cell 4": {"energy_above_the_free_gas_eV": {"r²SCAN+rVV10": -0.08, "rev-vdW-DF2": -0.11, "PBE0-D3(BJ)": -0.11, "r²SCAN": -0.02}, "r²SCAN+rVV10": {"zero-point_energy_above_the_free_gas's_eV": 0.05, "gas's_wavenumbers_per_cm": ["soft", 140, 160, 190, 220, 4370], "gas's_bonds_Å": [0.745], "nearest_contacts_Å": "H···H 2.59, H···H 2.66, H···O 2.75, H···H 2.75, H···H 2.87, H···H 2.90", "gas's_Bader_charge": 0.0, "from_its_centre_to_the_untouched_film's_nearest_atom_Å": 2.75, "film's_largest_move_Å": "H 0.07", "film's_strain_energy_eV": 0.0, "film's_bonds_changed": "none", "gas's_atoms_from_its_centre_Å": "H 0.09 -0.15 -0.33; H -0.09 0.15 0.33", "film's_atoms_within_4_Å_of_that_centre": "H 2.60 -0.56 -0.81; H -2.70 0.56 -0.43; H 0.17 2.45 -1.55; H 0.07 -2.77 0.92; H 1.01 -0.05 2.75; H -2.73 -1.19 -0.24; O 0.71 -2.24 -2.01; H 1.91 2.15 -1.61; C -3.33 -0.33 -0.55; O 0.68 0.00 -3.39; C 1.06 2.53 -2.18; H -1.50 0.80 3.22; Si -0.24 -3.41 -1.41; H -2.53 1.71 2.10; C 0.24 -3.69 0.34; O -1.80 -2.95 -1.53; C 3.66 -0.32 -0.89; C 1.06 -0.70 3.63; H 1.07 -1.74 3.28; H 3.85 0.62 -0.37; Si 1.09 -1.56 -3.43; H -3.56 -0.44 -1.61"}}, "cell 5": {"energy_above_the_free_gas_eV": {"r²SCAN+rVV10": -0.14, "rev-vdW-DF2": -0.16, "PBE0-D3(BJ)": -0.17, "r²SCAN": -0.07}, "r²SCAN+rVV10": {"zero-point_energy_above_the_free_gas's_eV": 0.05, "gas's_wavenumbers_per_cm": ["soft", 140, 150, 240, 270, 4340], "gas's_bonds_Å": [0.747], "nearest_contacts_Å": "H···H 2.81, H···O 2.85, H···H 2.87, H···H 2.87, H···H 3.01, H···O 3.06", "gas's_Bader_charge": 0.0, "from_its_centre_to_the_untouched_film's_nearest_atom_Å": 2.83, "film's_largest_move_Å": "H 0.14", "film's_strain_energy_eV": 0.0, "film's_bonds_changed": "none", "gas's_atoms_from_its_centre_Å": "H -0.26 -0.16 0.22; H 0.26 0.16 -0.22", "film's_atoms_within_4_Å_of_that_centre": "H 1.21 -2.28 -1.23; H -2.15 1.62 -1.01; H 1.23 2.71 0.68; H -1.41 -1.26 -2.44; H -0.49 3.10 0.59; O -1.68 -1.92 1.95; H 0.06 2.83 -1.60; H -0.16 1.61 -2.88; O -3.16 0.06 1.19; O 2.67 -1.50 1.44; O 2.71 1.42 -1.54; O 1.85 0.55 2.95; O 0.63 -3.09 1.71; C 0.47 3.42 1.00; C 0.35 2.54 -2.62; C 1.89 -3.04 -0.84; O 3.44 0.98 0.94; Si 2.06 -2.92 0.98; Si 3.11 -0.10 2.12; C -3.10 2.10 -0.77; H 0.42 3.35 2.09; Si -3.17 -1.33 2.01"}}}, "run_times": ["r²SCAN+rVV10 relaxation and vibrations of the free gas, in VASP (2 atoms): 198 s on 16 vCPUs (AMD EPYC).", "single points in r²SCAN+rVV10, then rev-vdW-DF2, then r²SCAN, then PBE0-D3(BJ), in VASP, 16 runs (2 to 146 atoms): 162 to 2,418 s each on 16 vCPUs (AMD EPYC, Intel Xeon).", "r²SCAN+rVV10 relaxation of the film alone, in VASP, 10 runs (144 atoms): 234 to 1,167 s each on 16 vCPUs (AMD EPYC, Intel Xeon).", "the search for sites and paths with the learned potential PET-MAD-S 1.6, 5 runs (146 atoms): 2,582 to 6,743 s each on 16 vCPUs (AMD EPYC).", "r²SCAN+rVV10 relaxation of the gas at a site, in VASP, 20 runs (146 atoms): 144 to 732 s each on 16 vCPUs (AMD EPYC, Intel Xeon).", "r²SCAN+rVV10 search for the saddle at a top, in VASP, 43 runs (146 atoms): 355 to 2,329 s each on 16 vCPUs (AMD EPYC, Intel Xeon).", "r²SCAN+rVV10 relaxations from both sides of the highest top, in VASP, 5 runs (146 atoms): 923 to 2,068 s each on 16 vCPUs (AMD EPYC, Intel Xeon).", "single points in r²SCAN+rVV10, in VASP, 10 runs (144 atoms): 260 to 579 s each on 16 vCPUs (AMD EPYC, Intel Xeon).", "r²SCAN+rVV10 vibrations of the gas in the held film, in VASP, 10 runs (146 atoms): 483 to 882 s each on 16 vCPUs (AMD EPYC, Intel Xeon)."]}